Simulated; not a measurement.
{"formula": "NaMnO2", "space_group": "Pmmn", "property": "effective masses", "method": {"name": "r²SCAN+U without spin–orbit coupling or phonons, as the bare bands' conductivity masses, averaged over each edge's carriers at 300 K", "program": "The DFT code and BoltzTraP2 26.3.1", "known_error": "We have no test on magnets, whose masses depend strongly on the functional and the U."}, "notes": ["A carrier's mass is the harmonic mean over directions.", "The distance to the next band is the least at one k-point, among the states within 0.1 eV of the edge.", "The masses are averaged over magnetic domains.", "The moments are held in their order, which a real crystal may have lost at 300 K. Another order, even of nearly the same energy, can halve or double a heavy mass.", "Values are capped at 50 mₑ. A heavier mass is only rough, and the interpolation's noise can make it far too light.", "These masses can depend strongly on the U, and with the same U two codes differed by a quarter in one of our tests. Real carriers in such a crystal may hop as small polarons, which are left out.", "The remaining notes are on the crystal's structure and ground state.", "In our tests on oxides, the gap in r²SCAN with a U missed measured ones by 0.5 eV on average, and was about as often too wide as too narrow.", "r²SCAN+U can choose the wrong magnetic order, or give one to a crystal that really has none."], "caution": "Some of these results are doubtful; see the notes after them.", "structure": {"origin_choice": 2, "cell": {"a": 2.865, "b": 4.772, "c": 6.306}, "sites": [["Na", "2a", 0.25, 0.25, 0.122], ["Mn", "2a", 0.25, 0.25, 0.6238], ["O", "2b", 0.25, 0.75, 0.1727], ["O", "2b", 0.25, 0.75, 0.5839]], "relaxed_in": "r²SCAN+U (U = 1.7 eV on Mn)", "starting_structure": "a measured one from the Crystallography Open Database"}, "values": {"electron_mass_mₑ": 1.6, "electron_masses_by_direction_mₑ": {"along a": 0.71, "along c": 3.4, "along b": 6.9}, "electron_density_of_states_mass_mₑ": 3.4, "effective_density_of_conduction_states_at_300_K_per_cm3": 1.6e+20, "distance_to_the_next_conduction_band_of_its_spin_eV": 0.11, "hole_mass_mₑ": 1.1, "hole_masses_by_direction_mₑ": {"along b": 0.44, "along a": 2.2, "along c": "over 50"}, "hole_density_of_states_mass_mₑ": 3.4, "effective_density_of_valence_states_at_300_K_per_cm3": 1.6e+20, "distance_to_the_next_valence_band_of_its_spin_eV": 0.5}, "ground_state": {"method": "r²SCAN+U", "program": "dft", "energy_above_hull_meV_per_atom": 0, "magnetic_order": "antiferromagnetic"}, "notes_on_the_results": {"notes": ["Holes: 0.44 mₑ along b, 2.16 along a and 230 along c, with a harmonic mean of 1.10. Their density-of-states mass, with all bands and valleys, is 3.43 mₑ. At the edge's own wavevector, the next band of its spin lies 0.63 eV lower. Among the states within 0.1 eV of the edge, that vertical distance falls to about 0.50 eV.", "The gap of these bands, 2.02 eV, is well under HSE06's, 3.42, but HSE06 can overstate the gaps of such compounds, so either may be the nearer.", "The magnetic cell is twice as large as the crystal's primitive cell. That folds the bands, so the next band can be the same one, brought from another wavevector."]}, "run_times": {"this_property": ["r²SCAN+U single point with band energies, 6 runs (16 atoms, 216 k-points, spin-polarised): from 10 s (bands at 2 k-points) to 37 s (bands at 320 k-points) on 16 vCPUs (AMD EPYC), summing to 2.7 min.", "BoltzTraP2, band interpolation and Boltzmann transport (16 atoms, 8 bands, 623 irreducible k-points): 11 s on 4 vCPUs (Intel Xeon).", "Together these used 44 vCPU-minutes."]}}